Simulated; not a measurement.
{"formula": "C6H2Br2N2O", "space_group": "P2_12_12_1", "property": "spin–orbit splittings at the band edges", "method": {"name": "r²SCAN with spin–orbit coupling", "program": "dft", "known_error": "In our tests on 11 semiconductors with no atom heavier than tellurium, r²SCAN's split-off energies were typically 5% under the measured ones (in Carrier and Wei, arXiv:cond-mat/0403409), while its gaps are usually too narrow, and its spin splittings have had only one test against measurement (Sakano et al., arXiv:1205.3005)."}, "notes": ["The bands, and so the gap, were made self-consistent with spin–orbit coupling, with no atom moved.", "Coordinates of k are in the reciprocal axes of the conventional cell.", "The remaining notes are on the crystal's structure and ground state.", "In a crystal of molecules, the gap in r²SCAN+rVV10 was typically 35 to 45% narrower than by G₀W₀ in our tests."], "structure": {"cell": {"a": 4.043, "b": 6.537, "c": 26.972}, "sites": [["C", "4a", 0.0907, 0.1907, 0.1439], ["C", "4a", 0.0696, 0.0656, 0.3977], ["C", "4a", 0.1272, 0.4286, 0.0743], ["C", "4a", 0.1043, 0.8178, 0.3284], ["C", "4a", 0.2029, 0.2443, 0.0955], ["C", "4a", 0.1889, 0.0091, 0.3495], ["H", "4a", 0.1632, 0.0439, 0.1589], ["H", "4a", 0.1484, 0.8654, 0.5752], ["O", "4a", 0.133, 0.6952, 0.8684], ["N", "4a", 0.1254, 0.8414, 0.8323], ["N", "4a", 0.1803, 0.25, 0.4084], ["Br", "4a", 0.231, 0.2542, 0.766], ["Br", "4a", 0.2654, 0.5067, 0.0107]], "relaxed_in": "r²SCAN+rVV10", "starting_structure": "a measured one from the Crystallography Open Database"}, "values": {"r²SCAN_gap_without_the_coupling_eV": 2.02, "r²SCAN_gap_with_the_coupling_eV": 2.0, "valence_top_at": "near k = (0.14, 0.01, 0)", "conduction_bottom_at": "zone-boundary point k = (0, 0.5, 0)", "valence_spin_splitting_meV": 14, "conduction_spin_splitting_meV": 0}, "ground_state": {"method": "r²SCAN+rVV10", "program": "dft", "energy_above_hull_meV_per_atom": 489, "magnetic_order": "none"}, "notes_on_the_results": {"notes": ["Without the coupling, neither edge is a threefold level that lies clear of the other bands, so no split-off energy is given.", "Spins at the valence edge: the band's two branches lie 14 meV apart, with their spins along [1 0 0]. The edge is a valley away from the k-points at which time reversal makes them meet, so it has no linear coefficient. Of such points the band comes nearest to the edge at the zone-boundary point k = (0, 0, 0.5), 3.7 meV lower, near which its branches part by 2αk, with α of 0.07 eV Å along [0 0 1] and next to nothing across it.", "Spins at the conduction edge: the band's two branches lie within 1 meV of each other. At the zone-boundary point k = (0, 0.5, 0) the level is fourfold, or nearly, so no one linear coefficient describes it."]}, "run_times": {"this_property": ["r²SCAN single point (52 atoms, 18 k-points): 49 s on 4 vCPUs (Intel Xeon).", "r²SCAN single point (52 atoms, 56 k-points): 28 s on 16 vCPUs (Intel Xeon).", "r²SCAN single point with band energies, 3 runs (52 atoms, 18 k-points): from 27 s (bands at 23 k-points) to 48 s (bands at 52 k-points) on 16 vCPUs (Intel Xeon), summing to 1.8 min.", "r²SCAN+SOC single point with band energies (52 atoms, 18 k-points, with a search for the band edges over many further k-points): 3.5 min on 16 vCPUs (Intel Xeon).", "Together these used 94 vCPU-minutes."]}}